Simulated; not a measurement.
{"formula": "HfZrO4", "space_group": "P-1", "property": "refractive index and optical absorption", "method": {"name": "r²SCAN by independent particles, moved to HSE06's gap, without excitons, local fields, phonons or spin–orbit coupling", "program": "dft", "known_error": "In our tests on 54 crystals with direct gaps over 1.2 eV, it missed the refractive index measured below the gap by 3% on average, while Abbe numbers were about a quarter too high, and absorption near the edge was often only half the measured."}, "notes": ["Coordinates of k are in the reciprocal axes of the conventional cell.", "The remaining notes are on the crystal's structure and ground state.", "The gap in r²SCAN is typically 20 to 30% too narrow, by our tests."], "values": {"refractive_index_at_long_wavelengths": 2.09, "electronic_permittivity": 4.37, "refractive_index_at_589_nm": 2.13, "refractive_index_at_589_nm_by_polarisation": {"at 9° from c": 2.08, "at 7° from b": 2.15, "at 20° from a": 2.16}, "birefringence_at_long_wavelengths": 0.075, "birefringence_at_589_nm": 0.081, "abbe_number": 44, "onset_of_direct_absorption_at_1_per_μm_eV": 5.46, "onset_above_band_gap_eV": 0.08, "onset_of_direct_absorption_at_10_per_μm_eV": 6.23, "direct_absorption_at_589_nm_per_μm": 0, "efficiency_of_an_ideal_solar_cell_0.5_μm_thick_by_direct_absorption_percent": 0.0}, "structure": {"cell": {"a": 5.134, "b": 5.204, "c": 5.313, "alpha": 89.89, "beta": 80.57, "gamma": 89.85}, "sites": [["Hf", "2i", 0.223, 0.4588, 0.2084], ["Zr", "2i", 0.2246, 0.0427, 0.7095], ["O", "2i", 0.0505, 0.7553, 0.9783], ["O", "2i", 0.052, 0.7404, 0.4781], ["O", "2i", 0.429, 0.1673, 0.3436], ["O", "2i", 0.4319, 0.3343, 0.8448]], "relaxed_in": "r²SCAN", "starting_structure": "an ordered model of a disordered alloy, made by putting other elements into a structure from the Materials Project or the Crystallography Open Database and relaxing it with the learned potential PET-OMat"}, "ground_state": {"method": "r²SCAN", "program": "dft", "energy_above_hull_meV_per_atom": 0, "magnetic_order": "none"}, "notes_on_the_results": {"notes": ["Every transition is moved up by 1.08 eV, which makes the least direct gap 5.44 eV, as in HSE06. The band gap in HSE06 is 5.38 eV, and without phonons nothing is absorbed between the two.", "The transition across r²SCAN's least direct gap, at a point near k = (0.45, 0.01, −0.13), is weak: its Kane energy 2|p|²/m is 0.51 eV, as a mean over polarisations. The first transition at that point whose mean Kane energy is 1 eV or more lies 1.63 eV higher.", "Some polarisation reaches 1 per μm at 5.44 eV, and at 6.04 eV all of them do, a spread of 0.59 eV. The first polarisation lies nearly perpendicular to the ac plane and the last at 35° from c, 88° apart.", "Up to 12 eV, the mean ε₂, smoothed, has a peak of 7.8 at 10.5 eV.", "The onsets share the error of HSE06's gap. In our tests on crystals other than halides to which it gave 4 to 6 eV, HSE06 missed 14 measured band gaps by 0.4 eV on average, nearly always too narrow, and 28 edges of absorption by as much, either way."]}, "run_times": {"this_property": ["HSE06 single point with band energies (12 atoms, 48 k-points, bands at 5 k-points): 17 s on 16 vCPUs (AMD EPYC).", "r²SCAN single point with independent-particle optics, 2 runs (12 atoms, 120 k-points): 25 s (1 k-point for the optics, 40 empty bands) and 8.5 min (53 empty bands) on 4 vCPUs (AMD EPYC).", "Together these used 40 vCPU-minutes."]}}